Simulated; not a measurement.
{"formula": "C18H11BrCl2N2O", "space_group": "P-1", "property": "orbital make-up of the electronic states", "method": {"name": "r²SCAN+rVV10, with Löwdin's projections of the states", "program": "our DFT code", "known_error": "In our tests on 61 crystals, our DFT code and VASP agreed within 0.05 eV on a centre and 1 point on a share nine times in ten, but another choice of orbitals often changes a share by 10 to 60% of itself, and typically moves a centre by 0.1 eV, or by 0.3 for an early metal's d and 0.7 for a metal's p."}, "notes": ["Our DFT code projects the states on free atoms' orbitals, made orthogonal by Löwdin's method, and our own script averages over energy, so counts and shares are approximate.", "A shell's centre is the mean energy of the middle 80% of its filled states, over all its element's atoms, and its marks are the means around their 10% and 90% points. Its count includes its share of the bonds, so a formally empty shell has one too.", "Energies are from the valence-band top, and states are counted down to −12 eV. A shell may have gaps between its marks, so its centre is a mean and needn't be a level. Weight in a distant band can pull a mark far out, and the centre too.", "The shares of the highest filled and the lowest empty state are means over any states that are degenerate with them. Those within 0.3 eV can differ, since a flatter band nearby can outweigh that state.", "The rest of the states lies in shells that aren't named, such as most elements' outer s, or in no orbital, as between the atoms.", "These states are calculated without spin–orbit coupling, which would split Br 4p.", "The remaining notes are on the crystal's structure and ground state.", "In a crystal of molecules, the gap in r²SCAN+rVV10 was typically 35 to 45% narrower than by G₀W₀ in our tests."], "caution": "Some of these results are doubtful; see the notes after them.", "structure": {"cell": {"a": 8.703, "b": 9.362, "c": 11.552, "alpha": 102.9, "beta": 102.32, "gamma": 112.99}, "sites": [["C", "2i", 0.0231, 0.2208, 0.3389], ["C", "2i", 0.0473, 0.1982, 0.2212], ["C", "2i", 0.1057, 0.1669, 0.4251], ["C", "2i", 0.0922, 0.7119, 0.6302], ["C", "2i", 0.1227, 0.5322, 0.7648], ["C", "2i", 0.1495, 0.1233, 0.1903], ["C", "2i", 0.1615, 0.618, 0.6724], ["C", "2i", 0.2071, 0.0908, 0.395], ["C", "2i", 0.2271, 0.0693, 0.2774], ["C", "2i", 0.2625, 0.5261, 0.9787], ["C", "2i", 0.2652, 0.689, 0.5185], ["C", "2i", 0.2711, 0.6051, 0.8892], ["C", "2i", 0.278, 0.6054, 0.6028], ["C", "2i", 0.3948, 0.539, 0.6224], ["C", "2i", 0.3981, 0.5879, 0.0927], ["C", "2i", 0.423, 0.7528, 0.9197], ["C", "2i", 0.4387, 0.1811, 0.9673], ["C", "2i", 0.4527, 0.2651, 0.8821], ["H", "2i", 0.0183, 0.7657, 0.849], ["H", "2i", 0.0012, 0.5259, 0.7812], ["H", "2i", 0.0891, 0.1839, 0.5166], ["H", "2i", 0.0936, 0.4033, 0.7223], ["H", "2i", 0.1666, 0.1062, 0.0988], ["H", "2i", 0.2698, 0.05, 0.4629], ["H", "2i", 0.312, 0.7789, 0.3785], ["H", "2i", 0.3221, 0.0653, 0.9447], ["H", "2i", 0.3886, 0.5232, 0.1599], ["H", "2i", 0.4064, 0.6498, 0.4058], ["H", "2i", 0.4332, 0.8178, 0.8528], ["O", "2i", 0.1546, 0.7529, 0.5337], ["N", "2i", 0.3413, 0.7152, 0.432], ["N", "2i", 0.4957, 0.4873, 0.6405], ["Br", "2i", 0.3597, 0.9582, 0.2328], ["Cl", "2i", 0.0745, 0.3435, 0.9475], ["Cl", "2i", 0.281, 0.1817, 0.7401]], "relaxed_in": "r²SCAN+rVV10", "starting_structure": "a measured one from the Crystallography Open Database"}, "values": {"filled_shells": {"C 2p": {"electrons_per_atom": 2.6, "centre_eV": -5.74, "lower_mark_eV": -10.1, "upper_mark_eV": -1.9}, "H 1s": {"electrons_per_atom": 0.6, "centre_eV": -6.94, "lower_mark_eV": -10.7, "upper_mark_eV": -4.2}, "O 2p": {"electrons_per_atom": 3.9, "centre_eV": -6.19, "lower_mark_eV": -9.2, "upper_mark_eV": -3.0}, "N 2p": {"electrons_per_atom": 3.8, "centre_eV": -5.36, "lower_mark_eV": -9.8, "upper_mark_eV": -1.9}, "Br 4p": {"electrons_per_atom": 5.0, "centre_eV": -3.56, "lower_mark_eV": -6.7, "upper_mark_eV": -2.1}, "Cl 3p": {"electrons_per_atom": 5.1, "centre_eV": -4.16, "lower_mark_eV": -7.4, "upper_mark_eV": -2.3}}, "shares_within_0.3_eV_of_the_valence_band_top_percent": {"C 2p": 70, "N 2p": 25, "Br 4p": 2, "O 2p": 1, "H 1s": 1, "the rest": 2}, "shares_within_0.3_eV_of_the_conduction_band_bottom_percent": {"C 2p": 85, "N 2p": 3, "H 1s": 2, "O 2p": 2, "Br 4p": 1, "Cl 3p": 1, "the rest": 7}, "shares_of_the_highest_filled_state_percent": {"C 2p": 67, "N 2p": 26, "Br 4p": 4, "O 2p": 1, "H 1s": 1, "the rest": 2}, "shares_of_the_lowest_empty_state_percent": {"C 2p": 85, "N 2p": 3, "H 1s": 2, "Br 4p": 2, "O 2p": 1, "the rest": 7}}, "ground_state": {"method": "r²SCAN+rVV10", "program": "our DFT code", "energy_above_hull_meV_per_atom": 329, "magnetic_order": "none"}, "notes_on_the_results": {"notes": ["What a shell has below the lowest energy that is counted, as in the 2s bands of N, O and F, is left out, so its count can be short. That limit may run through a band here, so the marks and centres of C 2p and H 1s may depend on it.", "The remaining notes are on the crystal's structure and ground state.", "Its volume ends 5% smaller than in the measured structure from which it began. The calculation leaves out thermal and zero-point expansion."]}, "run_times": {"this_property": ["Our DFT code, r²SCAN+rVV10 single point with density of states (70 atoms, 36 k-points, 336-point k-mesh for the density of states): 3.5 min on 16 vCPUs (AMD EPYC)."]}}